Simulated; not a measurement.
{"reaction": "[Ru(C₆H₄O₂)₂(H₂O)₂]⁻ + C₆H₄O₂²⁻ ⇌ [Ru(C₆H₄O₂)₃]³⁻ + 2 H₂O", "what": "Binding of C₆H₄O₂²⁻, to give Ru(III) with 3 × catecholate, at a net charge of −3", "ligand": {"name": "catecholate", "as_a_neutral_molecule": "C₆H₆O₂", "SMILES_without_its_movable_protons,_and_with_its_donors_numbered": "[O-:1]c1ccccc1[O-:2]"}, "about": "An equilibrium in water at 25 °C and infinite dilution, of the sort that decides what wet etches, cleans and polishes dissolve and keep in solution. A complex here has one central atom, and is given in its lowest form found, with whatever number of bound waters that has. Ions and ligands are crossed to fill series, so many of these species would really precipitate, polymerise or react further, or form too slowly to be seen, and none of that is considered.", "series": ["Binding of C₆H₄O₂²⁻, to give M(III) with 3 × catecholate, at a net charge of −3", "Binding of L, with a charge of −2, to give Ru(III) with 3 × L, at a net charge of −3", "Binding of C₆H₄O₂²⁻, to give Ru(III) with n × catecholate, at a net charge of +3 − 2n"], "method": {"solvent": "There are two models of the water, both inside a continuum. The fuller one gives each solute 12 explicit outer waters, beyond any that are bound to its centre. The other has no outer waters. The continuum has no hydrogen bonds, and hydrates small or highly charged ions too weakly, so without outer waters a reaction that neutralises charge is often too favourable by many powers of ten.", "structures": "The learned potential OrbMol-v2, with a cheap continuum and corrections from DFT, searched the number of bound waters, the donors, the protons' places, the shape and the conformation. The lowest forms were then relaxed in B3LYP-D4 by PySCF, in C-PCM water with SMD's radii, with def2-SVP on H to F, def2-TZVP on heavier atoms (less the main groups' f functions), and diffuse functions on N, chalcogens and halogens. They were ranked by their free energy in ωB97M-V, the main method, less 8 kJ/mol for each bound water, which is our estimate of its gain from outer waters. The lowest was given outer waters, as were any close second and any likely form with one or two more bound waters, which may last only among outer ones. The lowest of those was then taken, by that method and the potential's vibrations, or by DFT's own where those were in doubt. It's used in every method. The model with no outer waters uses the form from which that cluster was begun, which needn't be its own lowest. Except under its clusters, a species is described below as it is with no outer waters.", "outer_waters": "The learned potential searched about 250 arrangements of the outer waters on that form, and B3LYP-D4 relaxed the whole of the likeliest cluster in which the solute keeps its protons and ligands. Its vibrations are from one-sided differences of DFT's forces, less the potential's estimate of their anharmonic error. A solute X has the chemical potential of X(H₂O)₁₂, less that of (H₂O)₁₂ at a twelfth of the liquid's concentration. One minimum so stands for the liquid's many arrangements. Bound waters may come off as it relaxes, which leaves more than 12 outer ones, and those further ones are subtracted at water's own chemical potential. The solute's conformation isn't searched again among the waters, so it may keep an inner hydrogen bond that they would really open. A free ligand, or an ion with only water's ligands, usually has the mean of two or three independent searches. Any CCSD(T) value with outer waters is ωB97M-V's, plus what CCSD(T) changes in the reaction without them, in which each proton is for this counted as H₃O⁺ less H₂O. There is none if a species has another form among the waters.", "free_energies": "All methods share the terms for nuclear motion: a rigid rotor with B3LYP-D4's unscaled harmonic vibrations, from differences of its forces, with Grimme's free-rotor entropy for modes under about 100 cm⁻¹. Small imaginary wavenumbers, which waters' nearly free turns often give, count as real. The terms include the spin's multiplicity and the symmetry number, which for a complex and its clusters is that of its donors on the nearest ideal polyhedron, halved if it's chiral and its ligand isn't. A linear complex has the whole molecule's, if that is larger. Other forms, conformers and orbital degeneracy aren't counted. Solutes are at 1 mol/L, and water is the pure liquid.", "stand_ins": "So it searched again, with a closed-shell element standing in for the centre, for the forms and outer waters of [Ru(C₆H₄O₂)₂(H₂O)₂]⁻, and for the forms and outer waters of [Ru(C₆H₄O₂)₃]³⁻. DFT relaxed both results with the real element, and the second was taken if it was clearly lower or a new form.", "energies": "Final energies are single points by PySCF, in the def2-TZVPD basis with density fitting, in SMD's continuum of water at 25 °C, with SMD18's radii for Br and I and at least 2 Å for each metal. Elements past Kr have def2's scalar-relativistic core potentials, and there is no other relativity, no spin–orbit coupling and no counterpoise correction. The second continuum is C-PCM, with 1.2 times the van der Waals radii (1.32 Å for H, and at least 2.4 Å for metals) and no surface tensions. The values in a vacuum are on the same structures. There most ions with two or more negative charges don't bind their last electrons, which only the basis holds in. Open shells are unrestricted. Several fillings of the centre's open shell were tried where its levels lie close.", "water": "With outer waters, a water molecule's chemical potential is the step from (H₂O)₁₂ to (H₂O)₁₃, by the means of about 16 searches of each. Without them, it's that of one molecule in the continuum, at 55.34 mol/L.", "properties": "Charges, spins and Wiberg's bond orders are of ωB97M-V's orbitals in SMD, in intrinsic atomic orbitals that are built on the free atoms' Hartree–Fock orbitals. The frontier levels are that calculation's too, where the lowest empty one is often a diffuse state, and the dipole is about the centre of mass.", "tests": "Of 464 species that were searched again with twice the starts, 13 came out over 14 kJ/mol lower with outer waters, which is 2.5 powers of ten in a constant, and 13 as much higher. The largest fall was 25 kJ/mol. Of 925 searches of outer waters on ions that had several, 1 ended over 25 kJ/mol above their middle one, or the lower of two. Such a stray is left out, but wouldn't be noticed in a complex with a ligand, which nearly always has only one. In 189 reactions with no outer waters, ωB97M-V/def2-QZVPPD was 2.9 kJ/mol from the main method on average (4.2% of their free energies' mean size). In 189 reactions with no outer waters, ωB97M-V by Psi4 was 0.9 kJ/mol from the main method on average (1.3% of their free energies' mean size).", "runs": "The runs below include those on rival forms, whose warnings needn't apply to the forms that are used."}, "results": [{"model": "with 12 outer waters", "equation": "[Ru(C₆H₄O₂)₂(H₂O)₂]⁻ + C₆H₄O₂²⁻ ⇌ [Ru(C₆H₄O₂)₃]³⁻ + 2 H₂O", "known_error": "Against 553 binding constants that were measured, or follow from measured constants, ωB97M-V's values with 12 outer waters were 2.5 powers of ten off on average (50% of their mean size), with a mean error of +1.8. The other methods' average misses were: PBE0-D3(BJ) 3.3, r²SCAN-D4 2.9, CCSD(T) 2.5 (on 131). Between like-charged cases that differ only in the ion or the ligand, the 2741 changes were off by 67% of their measured mean size, and 92% of the 1754 of a power of ten or more had the right sign. Within one oxidation state, the 2708 changes were off by 67% of their measured mean size, and 92% of the 1736 of a power of ten or more had the right sign. The check of ωB97M-V, whose marks were 2 powers of ten, 50% and 85%, was missed. For the 172 with a ligand that we class, like this one, as binding by two donors, the mean error was +2.3, with a standard deviation of 1.8. For the 3 with this case's charges, the mean error was +1.6. For the 9 with this ligand, the mean error was +2.7, with a standard deviation of 2.2. Too few have this ion to give an error for those.", "scatter": "Independent searches of one solute's outer waters scatter by about 6 kJ/mol, which here is a standard deviation of about 1.5 in the value.", "log₁₀ K of binding": {"ωB97M-V": 8.1, "PBE0-D3(BJ)": 5.8, "r²SCAN-D4": 5.0}, "agreement": "The 3 methods agree in sign, and span 3.1, or 38% of ωB97M-V's value. They share the structures and the model of the water, whose errors aren't in that spread."}, {"model": "with no outer waters", "equation": "[Ru(C₆H₄O₂)₂(H₂O)₂]⁻ + C₆H₄O₂²⁻ ⇌ [Ru(C₆H₄O₂)₃]³⁻ + 2 H₂O", "known_error": "Against 553 binding constants that were measured, or follow from measured constants, ωB97M-V's values with no outer waters were 9.3 powers of ten off on average (185% of their mean size), with a mean error of +9.3. The other methods' average misses were: PBE0-D3(BJ) 10.0, r²SCAN-D4 10.1, LC-ωPBE-D3(BJ) 10.4, CCSD(T) 9.1 (on 188). Between like-charged cases that differ only in the ion or the ligand, the 2741 changes were off by 121% of their measured mean size, and 93% of the 1754 of a power of ten or more had the right sign. Within one oxidation state, the 2708 changes were off by 120% of their measured mean size, and 93% of the 1736 of a power of ten or more had the right sign. The check of ωB97M-V, whose marks were 2 powers of ten, 50% and 85%, was missed. For the 172 with a ligand that we class, like this one, as binding by two donors, the mean error was +9.8, with a standard deviation of 4.6. For the 3 with this case's charges, the mean error was +9.1. For the 9 with this ligand, the mean error was +15.7, with a standard deviation of 6.3. Too few have this ion to give an error for those.", "log₁₀ K of binding": {"ωB97M-V": 20.2, "PBE0-D3(BJ)": 19.3, "r²SCAN-D4": 19.7, "LC-ωPBE-D3(BJ)": 20.5}, "agreement": "The 4 methods agree in sign, and span 1.2, or 6% of ωB97M-V's value. They share the structures and the model of the water, whose errors aren't in that spread.", "in_another_continuum": {"ωB97M-V in C-PCM": 24.1}}], "free_energy's_parts_kJ_per_mol": {"ωB97M-V energy in a vacuum": 158.2, "ωB97M-V SMD solvation": -266.5, "B3LYP-D4 nuclear motion, with spin and symmetry": -6.7, "total with no outer waters": -115.1, "ωB97M-V change to the model with outer waters": 69.1, "total with 12 outer waters": -46.0}, "species": [{"species": "[Ru(C₆H₄O₂)₂(H₂O)₂]⁻", "spin": "doublet", "spins_tried": ["doublet", "quartet"], "ωB97M-V_⟨S²⟩": 0.754, "coordination_number": 6, "shape": "octahedral", "opposite_each_other": ["H₂O and phenolic O of C₆H₄O₂", "H₂O and phenolic O of C₆H₄O₂", "phenolic O of C₆H₄O₂ and phenolic O of C₆H₄O₂"], "bonds_to_the_centre": [{"donor": "phenolic O of C₆H₄O₂", "B3LYP-D4_lengths_Å": [1.989, 1.99, 2.05, 2.05], "ωB97M-V_bond_orders": [0.56, 0.56, 0.44, 0.44]}, {"donor": "H₂O", "B3LYP-D4_lengths_Å": [2.165, 2.165], "ωB97M-V_bond_orders": [0.25, 0.25]}], "ωB97M-V_charges_e": {"Ru": 1.25, "C₆H₄O₂, on average": -1.28, "H₂O, on average": 0.16}, "ωB97M-V_spin_on_the_centre": 0.8, "most_positive_proton": {"on": "O", "ωB97M-V_charge_e": 0.436, "B3LYP-D4_bond_length_Å": 0.972}, "ωB97M-V_levels_eV": {"highest filled": -7.004, "lowest empty": 0.053}, "ωB97M-V_dipole_D": 8.19, "ωB97M-V_SMD_solvation_energy_kJ_per_mol": -310.7, "B3LYP-D4_zero_point_energy_kJ_per_mol": 587.7, "symmetry_number": 1.0, "searched": {"relaxations by the learned potential": 3312, "constitutions ranked by DFT": 266, "forms that DFT began to relax": 78}, "other_forms": [{"form": "[Ru(C₆H₄O₂)(C₆H₅O₂)(OH)(H₂O)₂]⁻", "spin": "doublet", "shape": "octahedral", "donors": {"phenolic O of C₆H₄O₂": 2, "phenolic O of C₆H₅O₂": 1, "H₂O": 2, "OH": 1}, "the_ligands'_movable_protons_are_on": {"phenolic O": 1}, "free_energy_above_it_with_no_outer_waters_kJ_per_mol": {"ωB97M-V": 22.9, "PBE0-D3(BJ)": 28.3, "r²SCAN-D4": 28.5, "LC-ωPBE-D3(BJ)": 24.6}}, {"form": "[Ru(C₆H₄O₂)₂]⁻", "spin": "quartet", "shape": "square planar", "donors": {"phenolic O of C₆H₄O₂": 4}, "free_energy_above_it_with_no_outer_waters_kJ_per_mol": {"ωB97M-V": 38.6, "PBE0-D3(BJ)": 9.1, "r²SCAN-D4": 11.0, "LC-ωPBE-D3(BJ)": 18.0}}], "its_clusters_with_outer_waters": [{"hydrogen_bonds_given_to_the_outer_waters": 4, "hydrogen_bonds_taken_from_them": 8, "ωB97M-V_charge_on_them_e": -0.24, "B3LYP-D4_bonds_to_the_centre_Å": {"phenolic O of C₆H₄O₂": [1.993, 2.002, 2.068, 2.075], "H₂O": [2.104, 2.146]}, "ωB97M-V_chemical_potential_less_that_with_no_outer_waters_kJ_per_mol": -67.1}]}, {"species": "C₆H₄O₂²⁻", "spin": "singlet", "ωB97M-V_most_negative_donor's_charge_e": -0.92, "ωB97M-V_levels_eV": {"highest filled": -6.271, "lowest empty": 1.374}, "ωB97M-V_dipole_D": 12.17, "ωB97M-V_SMD_solvation_energy_kJ_per_mol": -926.7, "B3LYP-D4_zero_point_energy_kJ_per_mol": 218.0, "symmetry_number": 2, "searched": {"relaxations by the learned potential": 132, "constitutions ranked by DFT": 1, "forms that DFT began to relax": 3}, "its_clusters_with_outer_waters": [{"hydrogen_bonds_given_to_the_outer_waters": 0, "hydrogen_bonds_taken_from_them": 6, "ωB97M-V_charge_on_them_e": -0.68, "ωB97M-V_chemical_potential_less_that_with_no_outer_waters_kJ_per_mol": -67.7}, {"hydrogen_bonds_given_to_the_outer_waters": 0, "hydrogen_bonds_taken_from_them": 6, "ωB97M-V_charge_on_them_e": -0.68, "ωB97M-V_chemical_potential_less_that_with_no_outer_waters_kJ_per_mol": -67.4}, {"hydrogen_bonds_given_to_the_outer_waters": 0, "hydrogen_bonds_taken_from_them": 6, "ωB97M-V_charge_on_them_e": -0.65, "ωB97M-V_chemical_potential_less_that_with_no_outer_waters_kJ_per_mol": -65.4}]}, {"species": "[Ru(C₆H₄O₂)₃]³⁻", "spin": "doublet", "spins_tried": ["doublet", "quartet"], "ωB97M-V_⟨S²⟩": 0.754, "coordination_number": 6, "shape": "octahedral", "bonds_to_the_centre": [{"donor": "phenolic O of C₆H₄O₂", "B3LYP-D4_lengths_Å": [2.04, 2.042, 2.048, 2.051, 2.094, 2.098], "ωB97M-V_bond_orders": [0.45, 0.44, 0.43, 0.43, 0.37, 0.36]}], "ωB97M-V_charges_e": {"Ru": 1.24, "C₆H₄O₂, on average": -1.42}, "ωB97M-V_spin_on_the_centre": 0.84, "ωB97M-V_levels_eV": {"highest filled": -6.586, "lowest empty": 0.729}, "ωB97M-V_dipole_D": 2.5, "ωB97M-V_SMD_solvation_energy_kJ_per_mol": -1442.3, "B3LYP-D4_zero_point_energy_kJ_per_mol": 680.6, "symmetry_number": 3.0, "searched": {"relaxations by the learned potential": 700, "constitutions ranked by DFT": 85, "forms that DFT began to relax": 29}, "other_forms": [{"form": "[Ru(C₆H₄O₂)₂(C₆H₅O₂)(OH)]³⁻", "spin": "doublet", "shape": "octahedral", "donors": {"phenolic O of C₆H₄O₂": 4, "phenolic O of C₆H₅O₂": 1, "OH": 1}, "the_ligands'_movable_protons_are_on": {"phenolic O": 1}, "free_energy_above_it_with_no_outer_waters_kJ_per_mol": {"ωB97M-V": 13.3, "PBE0-D3(BJ)": 17.5, "r²SCAN-D4": 15.9, "LC-ωPBE-D3(BJ)": 14.6}}], "B3LYP-D4_harmonic_wavenumbers_cm⁻¹": "6i 24 36 73 78 87 138 146 156 197 199 215 231 270 275 294 302 310 316 348 352 453 466 468 501 505 528 530 534 542 579 580 580 616 619 627 629 635 640 749 749 750 755 756 757 798 799 801 858 859 860 869 871 871 930 932 933 971 972 972 1040 1040 1041 1104 1105 1107 1139 1140 1140 1222 1226 1228 1272 1278 1281 1282 1286 1292 1358 1358 1359 1467 1468 1468 1504 1506 1508 1606 1607 1608 1614 1614 1615 3155 3155 3156 3160 3161 3161 3170 3170 3171 3183 3184 3184", "B3LYP-D4_atoms_Å": "Ru 0.000 0.000 0.000; O -0.174 -1.716 -1.110; C 1.037 -2.212 -1.402; C 1.214 -3.404 -2.121; C 2.500 -3.887 -2.409; C 3.626 -3.176 -1.980; C 3.469 -1.982 -1.261; C 2.191 -1.484 -0.962; O 1.999 -0.349 -0.276; H 0.326 -3.951 -2.452; H 2.616 -4.820 -2.969; H 4.631 -3.547 -2.203; H 4.342 -1.416 -0.920; O -0.127 -1.080 1.726; C -1.399 -1.436 1.977; C -1.746 -2.395 2.938; C -3.093 -2.705 3.189; C -4.102 -2.049 2.477; C -3.771 -1.086 1.510; C -2.430 -0.767 1.240; O -2.061 0.150 0.341; H -0.945 -2.895 3.491; H -3.346 -3.459 3.939; H -5.153 -2.285 2.666; H -4.555 -0.566 0.950; O -0.039 1.257 -1.609; C 0.464 2.464 -1.293; C 0.775 3.433 -2.256; C 1.265 4.694 -1.876; C 1.444 4.990 -0.522; C 1.137 4.030 0.457; C 0.650 2.763 0.096; O 0.333 1.821 0.988; H 0.624 3.188 -3.312; H 1.507 5.437 -2.642; H 1.826 5.969 -0.217; H 1.272 4.255 1.519", "forms_compared_with_outer_waters": {"about": "Each is from its own search, and as DFT left it. Their free energies are by ωB97M-V and the learned potential's vibrations, and are unsure by about 10 kJ/mol. ", "forms": [{"form": "[Ru(C₆H₄O₂)₃]³⁻", "spin": "doublet", "shape": "octahedral", "donors": {"phenolic O of C₆H₄O₂": 6}, "free_energy_kJ_per_mol": 0}, {"form": "[Ru(C₆H₄O₂)₂(C₆H₅O₂)(OH)]³⁻", "spin": "doublet", "shape": "octahedral", "donors": {"phenolic O of C₆H₄O₂": 4, "phenolic O of C₆H₅O₂": 1, "OH": 1}, "the_ligands'_movable_protons_are_on": {"phenolic O": 1}, "free_energy_kJ_per_mol": 6}]}, "its_clusters_with_outer_waters": [{"hydrogen_bonds_given_to_the_outer_waters": 0, "hydrogen_bonds_taken_from_them": 11, "ωB97M-V_charge_on_them_e": -0.83, "B3LYP-D4_bonds_to_the_centre_Å": {"phenolic O of C₆H₄O₂": [2.034, 2.037, 2.057, 2.066, 2.08, 2.094]}, "ωB97M-V_chemical_potential_less_that_with_no_outer_waters_kJ_per_mol": -82.9}], "the_first_cluster's_B3LYP-D4_atoms_Å": "Ru 0.000 0.000 0.000; O -0.231 -1.727 -1.051; C 0.926 -2.412 -1.107; C 0.997 -3.758 -1.487; C 2.239 -4.414 -1.521; C 3.408 -3.723 -1.185; C 3.348 -2.371 -0.814; C 2.117 -1.707 -0.770; O 1.989 -0.406 -0.452; H 0.074 -4.284 -1.743; H 2.286 -5.468 -1.807; H 4.373 -4.235 -1.207; H 4.255 -1.819 -0.552; O 0.009 -1.108 1.744; C -1.240 -1.197 2.253; C -1.526 -1.916 3.421; C -2.837 -1.975 3.911; C -3.871 -1.315 3.236; C -3.595 -0.588 2.070; C -2.287 -0.519 1.573; O -1.969 0.204 0.479; H -0.709 -2.424 3.940; H -3.048 -2.540 4.823; H -4.895 -1.362 3.616; H -4.390 -0.060 1.535; O -0.200 1.260 -1.661; C -0.021 2.548 -1.319; C -0.171 3.600 -2.232; C 0.012 4.929 -1.819; C 0.345 5.213 -0.492; C 0.500 4.167 0.431; C 0.321 2.838 0.029; O 0.479 1.796 0.881; H -0.433 3.365 -3.267; H -0.110 5.740 -2.543; H 0.486 6.247 -0.167; H 0.764 4.371 1.472; O -1.633 -1.629 -3.292; H -2.213 -0.872 -3.054; H -1.088 -1.734 -2.461; O -2.799 0.678 -2.147; H -2.888 0.380 -1.219; H -1.860 0.991 -2.130; O 3.066 1.237 1.424; H 2.975 0.537 0.737; H 2.166 1.641 1.354; O -2.911 -4.021 -3.594; H -2.440 -4.469 -4.312; H -2.457 -3.145 -3.505; O 2.018 -0.444 3.382; H 2.499 0.193 2.804; H 1.257 -0.730 2.807; O 0.952 -3.705 1.809; H 1.074 -3.970 0.883; H 0.628 -2.772 1.749; O 2.957 0.783 -2.727; H 2.646 0.436 -1.856; H 2.217 0.555 -3.324; O 3.331 -2.897 3.046; H 2.985 -1.995 3.235; H 2.573 -3.313 2.579; O 0.263 0.872 5.133; H -0.272 1.373 4.480; H 0.933 0.415 4.576; O -2.897 2.708 0.906; H -2.243 3.302 0.506; H -2.564 1.801 0.681; O 0.429 0.316 -4.062; H -0.136 -0.481 -4.055; H 0.187 0.746 -3.196; O -0.948 2.343 3.098; H -0.361 2.110 2.332; H -1.812 2.472 2.666"}], "run_times": ["a search by a learned potential (OrbMol-v2, with a cheap continuum), with single points by B3LYP-D4 in C-PCM water in PySCF, 4 runs (34 to 40 atoms): 981 to 2,647 s each on 16 vCPUs (AMD EPYC).", "relaxation of the likeliest forms by B3LYP-D4 in C-PCM water, in PySCF, 11 runs (28 to 37 atoms): 2,065 to 5,827 s each on 16 vCPUs (AMD EPYC, Intel Xeon).", "a search by a learned potential (OrbMol-v2, with a cheap continuum), with single points and forces by B3LYP-D4 in C-PCM water in PySCF, 5 runs (37 to 46 atoms): 2,340 to 5,395 s each on 16 vCPUs (AMD EPYC).", "a search by a learned potential (OrbMol-v2, with a cheap continuum and a closed-shell stand-in for the centre), with single points by B3LYP-D4 in C-PCM water in PySCF, 2 runs (34 to 37 atoms): 1,541 to 1,646 s each on 16 vCPUs (AMD EPYC, Intel Xeon).", "a search by a learned potential (OrbMol-v2, with a cheap continuum and a closed-shell stand-in for the centre), with single points and forces by B3LYP-D4 in C-PCM water in PySCF, 4 runs (34 to 37 atoms): 1,920 to 4,547 s each on 16 vCPUs (AMD EPYC).", "a search by a learned potential (OrbMol-v2, with a cheap continuum), with single points by B3LYP-D4 in C-PCM water in PySCF, 2 runs (3 to 12 atoms): 18 to 85 s each on 8 vCPUs (AMD EPYC).", "relaxation of the likeliest forms by B3LYP-D4 in C-PCM water, in PySCF, 2 runs (3 to 12 atoms): 17 to 85 s each on 4 vCPUs (AMD EPYC).", "vibrations by B3LYP-D4 in C-PCM water, in PySCF, 2 runs (3 to 12 atoms): 5 to 221 s each on 4 vCPUs (AMD EPYC).", "def2-TZVPD single points in PySCF, in four functionals in SMD water, and in ωB97M-V also in C-PCM and a vacuum, 2 runs (3 to 12 atoms): 11 to 171 s each on 4 vCPUs (AMD EPYC).", "def2-TZVPD single points in PySCF, in four functionals in SMD water, and in ωB97M-V also in C-PCM and a vacuum, 16 runs (34 to 40 atoms): 1,160 to 3,201 s each on 16 vCPUs (AMD EPYC, Intel Xeon).", "def2-TZVPD single points in PySCF, in four functionals in SMD water, and in ωB97M-V also in C-PCM and a vacuum, 9 runs (25 to 31 atoms): 1,327 to 2,589 s each on 8 vCPUs (AMD EPYC).", "vibrations by B3LYP-D4 in C-PCM water, in PySCF, 8 runs (31 to 40 atoms): 1,004 to 2,309 s each on 32 vCPUs (AMD EPYC, Intel Xeon).", "vibrations by B3LYP-D4 in C-PCM water, in PySCF (25 atoms): 1,403 s on 16 vCPUs (Intel Xeon).", "a search of outer waters by a learned potential (OrbMol-v2, with a cheap continuum), 6 runs (48 to 76 atoms): 1,015 to 2,790 s each on 32 vCPUs (AMD EPYC).", "relaxation with outer waters by B3LYP-D4 in C-PCM water, in PySCF, 6 runs (67 to 76 atoms): 2,079 to 6,560 s each on 32 vCPUs (AMD EPYC, Intel Xeon).", "a search of outer waters by a learned potential (OrbMol-v2, with a cheap continuum), with a closed-shell stand-in for the centre, 3 runs (67 to 76 atoms): 1,401 to 4,251 s each on 32 vCPUs (AMD EPYC, Intel Xeon).", "vibrations with outer waters by B3LYP-D4 in C-PCM water, in PySCF, 23 runs (48 to 73 atoms): 985 to 7,857 s each on 32 vCPUs (AMD EPYC, Intel Xeon).", "def2-TZVPD single points in PySCF, in three functionals in SMD water, 3 runs (67 to 76 atoms): 1,937 to 2,679 s each on 60 vCPUs (Intel Xeon).", "relaxation with outer waters by B3LYP-D4 in C-PCM water, in PySCF, 3 runs (48 atoms): 545 to 1,096 s each on 16 vCPUs (AMD EPYC).", "def2-TZVPD single points in PySCF, in three functionals in SMD water, 3 runs (48 atoms): 778 to 1,150 s each on 16 vCPUs (AMD EPYC, Intel Xeon).", "a search by a learned potential, with no result as it passed its time limit, 3 runs: 5,404 s each on 16 vCPUs (AMD EPYC, Intel Xeon).", "a search by a learned potential (OrbMol-v2, with a cheap continuum), with single points and forces by B3LYP-D4 in C-PCM water in PySCF (46 atoms): 4,885 s on 32 vCPUs (AMD EPYC).", "relaxation of the likeliest forms by B3LYP-D4 in C-PCM water, in PySCF, 4 runs (40 to 43 atoms): 3,397 to 7,724 s each on 32 vCPUs (AMD EPYC, Intel Xeon).", "a search by a learned potential (OrbMol-v2, with a cheap continuum and a closed-shell stand-in for the centre), with single points and forces by B3LYP-D4 in C-PCM water in PySCF, 2 runs (46 atoms): 5,202 to 5,253 s each on 32 vCPUs (AMD EPYC)."]}